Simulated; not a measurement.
{"formula": "ThCN", "space_group": "C2/m", "property": "orbital make-up of the electronic states", "method": {"name": "r²SCAN, with Löwdin's projections of the states", "program": "our DFT code", "known_error": "In our tests on 61 crystals, our DFT code and VASP agreed within 0.05 eV on a centre and 1 point on a share nine times in ten, but another choice of orbitals often changes a share by 10 to 60% of itself, and typically moves a centre by 0.1 eV, or by 0.3 for an early metal's d and 0.7 for a metal's p."}, "notes": ["Our DFT code projects the states on free atoms' orbitals, made orthogonal by Löwdin's method, and our own script averages over energy, so counts and shares are approximate.", "A shell's centre is the mean energy of the middle 80% of its filled states, over all its element's atoms, and its marks are the means around their 10% and 90% points. Its count includes its share of the bonds, so a formally empty shell has one too.", "What a shell has below the lowest energy that is counted, as in the 2s bands of N, O and F, is left out, so its count can be short.", "Energies are from the valence-band top, and states are counted down to −12 eV. A shell may have gaps between its marks, so its centre is a mean and needn't be a level. Weight in a distant band can pull a mark far out, and the centre too.", "The shares of the highest filled and the lowest empty state are means over any states that are degenerate with them. Those within 0.3 eV can differ, since a flatter band nearby can outweigh that state.", "In reality the 5f states of Th are much changed by spin–orbit coupling and by correlation, which are left out, so their figures are only a rough guide.", "The rest of the states lies in shells that aren't named, such as most elements' outer s, or in no orbital, as between the atoms. Most metals' empty p shells aren't projected on, so their neighbours' counts and shares take in part of that weight.", "The d shell of Th is wide enough to take in part of the neighbours' states, so its weight in the filled states can be too high.", "The f shell of Th is empty in the free atom, so its count is mixed in from other states, and its weight in the filled states depends much on the projection.", "r²SCAN puts the empty f levels of Th too low, so their share of the lowest empty states can be too high.", "These states are calculated without spin–orbit coupling, which would split Th 5f and Th 6d.", "The remaining notes are on the crystal's structure and ground state.", "The gap in r²SCAN is typically 20 to 30% too narrow, by our tests."], "structure": {"cell": {"a": 7.004, "b": 3.966, "c": 7.352, "beta": 94.67}, "sites": [["Th", "4i", 0.1811, 0, 0.1997], ["C", "4i", 0.4647, 0, 0.5756], ["N", "4i", 0.1543, 0, 0.8774]], "relaxed_in": "r²SCAN", "starting_structure": "a calculated one from the Materials Project"}, "values": {"filled_shells": {"Th 6d": {"electrons_per_atom": 1.9, "centre_eV": -3.04, "lower_mark_eV": -8.9, "upper_mark_eV": -1.4}, "Th 5f": {"electrons_per_atom": 0.6, "centre_eV": -1.73, "lower_mark_eV": -5.2, "upper_mark_eV": -0.7}, "C 2p": {"electrons_per_atom": 2.8, "centre_eV": -3.25, "lower_mark_eV": -5.2, "upper_mark_eV": -1.6}, "N 2p": {"electrons_per_atom": 3.8, "centre_eV": -1.82, "lower_mark_eV": -3.1, "upper_mark_eV": -0.8}}, "shares_within_0.3_eV_of_the_valence_band_top_percent": {"N 2p": 75, "Th 5f": 14, "Th 6d": 3, "C 2p": 1, "the rest": 7}, "shares_within_0.3_eV_of_the_conduction_band_bottom_percent": {"C 2p": 31, "Th 5f": 30, "Th 6d": 29, "N 2p": 4, "the rest": 5}, "shares_of_the_highest_filled_state_percent": {"N 2p": 76, "Th 5f": 14, "Th 6d": 3, "the rest": 7}, "shares_of_the_lowest_empty_state_percent": {"C 2p": 35, "Th 5f": 28, "Th 6d": 27, "N 2p": 2, "the rest": 9}}, "ground_state": {"method": "r²SCAN", "program": "our DFT code", "energy_above_hull_meV_per_atom": 30, "magnetic_order": "none"}, "run_times": {"this_property": ["Our DFT code, r²SCAN single point with density of states (6 atoms, 196 k-points, 2,048-point k-mesh for the density of states): 12 s on 16 vCPUs (AMD EPYC)."]}}